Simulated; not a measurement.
{"formula": "BiSAt", "space_group": "P2_1/m", "property": "electric field gradients and quadrupole couplings", "method": {"name": "r²SCAN+rVV10", "program": "dft", "known_error": "In our tests on 74 crystals, 83 quadrupole couplings of various elements lay typically 10% from the measured ones, and within 25% four times in five, though small ones can be far off."}, "notes": ["The gradients are for atoms at rest. Vzz is the tensor's principal value of largest size. A coupling is the size of eQVzz/h, for the isotope's tabulated quadrupole moment Q (Stone, IAEA, INDC(NDS)-0833, 2021, and for Bi arXiv:2503.19488). The gradients are calculated with harder PAW data than usual, which can change the gradients at elements other than Bi by about a tenth.", "Spin–orbit coupling is left out, which can move the gradients at and beside Bi and At. In our tests it moved some heavy elements' by next to nothing, and Bi's in Bi₂Se₃ by over half.", "The remaining notes are on the crystal's structure and ground state.", "Nearly all the compounds of At from which the hull is built are copies of like elements' compounds, so a missing competing phase is likelier than usual.", "Spin–orbit coupling, left out unless a result names it, is strong in At. In our r²SCAN tests it raised four astatides' formation energies by 0.2 eV per At atom, lowered KAtF₄'s by as much, and narrowed the astatides' gaps by up to 0.9 eV.", "The ground state's two gaps alone don't show whether spin–orbit coupling has inverted the bands.", "Without spin–orbit coupling, the gap in r²SCAN+rVV10 of a compound of Pb, Bi or Po can be far wider than the real one, as it is in PbTe and Bi₂Te₃.", "With spin–orbit coupling a gap in r²SCAN+rVV10 is usually too narrow, unless the bands are inverted, so it needn't be nearer the real one than the gap without."], "caution": "The crystal's structure or ground state is in some doubt; see the notes after the results.", "values": {"sites": {"Bi": {"Vzz_1e21_V_per_m2": -13.5, "asymmetry": 0.53, "Vzz_axis": "at 27° to its shortest bond (to S)", "isotope": "209Bi", "quadrupole_coupling_size_MHz": 138, "highest_NQR_line_MHz": 22.4}, "S": {"Vzz_1e21_V_per_m2": -3.47, "asymmetry": 0.38, "isotope": "33S", "quadrupole_coupling_size_MHz": 5.82, "highest_NQR_line_MHz": 2.98}, "At": {"Vzz_1e21_V_per_m2": 29.4, "asymmetry": 0.22}}}, "structure": {"cell": {"a": 7.373, "b": 4.192, "c": 7.06, "beta": 95.75}, "sites": [["Bi", "2e", 0.2211, 0.25, 0.0113], ["S", "2e", 0.9058, 0.25, 0.7892], ["At", "2e", 0.6223, 0.25, 0.2951]], "relaxed_in": "r²SCAN+rVV10", "starting_structure": "a guess, made by putting other elements into another crystal's structure, with its cell estimated from like compounds, by learned potentials and a fit to DFT's volumes"}, "ground_state": {"method": "r²SCAN+rVV10", "program": "dft", "energy_above_hull_meV_per_atom": 25, "magnetic_order": "none"}, "notes_on_the_results": {"notes": ["By Löwdin's projections, Bi's p orbital along the axis of Vzz holds 0.79 electrons, and the two across it 0.75 each on average. These counts move charge from anions to cations, so they compare only between sites with like neighbours, and to about 0.03 electron. In our tests an imbalance of under 0.2 electron followed the gradient poorly.", "The remaining notes are on the crystal's structure and ground state.", "The crystal lies 25 meV per atom above another structure of this formula, one built by analogy with a form of BiSI, in space group Pnma."]}, "run_times": {"this_property": ["r²SCAN+rVV10 single point with electric field gradients (6 atoms, 180 k-points, 800 eV cutoff): 47 s on 4 vCPUs (AMD EPYC).", "r²SCAN+rVV10 single point (6 atoms, 180 k-points): 32 s on 4 vCPUs (Intel Xeon).", "Together these used 5.3 vCPU-minutes."]}}